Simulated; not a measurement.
{"formula": "Ti4Sn2CO", "space_group": "P-3m1", "property": "electric field gradients and quadrupole couplings", "method": {"name": "r²SCAN", "program": "dft", "known_error": "In our tests on 74 crystals, 83 quadrupole couplings of various elements lay typically 10% from the measured ones, and within 25% four times in five, though small ones can be far off."}, "notes": ["The gradients are for atoms at rest. Vzz is the tensor's principal value of largest size. A coupling is the size of eQVzz/h, for the isotope's tabulated quadrupole moment Q (Stone, IAEA, INDC(NDS)-0833, 2021). A site's number counts its element's sites in the structure's order.", "Spin–orbit coupling is left out, which can move the gradients at and beside Sn. In our tests it moved some heavy elements' by next to nothing, and Bi's in Bi₂Se₃ by over half."], "caution": "Some of these results are doubtful; see the notes after them.", "values": {"sites": {"Ti1": {"Vzz_1e21_V_per_m2": 2.0, "asymmetry": 0.0, "Vzz_axis": "along c", "isotope": "49Ti", "quadrupole_coupling_size_MHz": 12.0, "highest_NQR_line_MHz": 2.56}, "Ti2": {"Vzz_1e21_V_per_m2": 1.16, "asymmetry": 0.0, "Vzz_axis": "along c", "isotope": "49Ti", "quadrupole_coupling_size_MHz": 6.93, "highest_NQR_line_MHz": 1.49}, "Sn": {"Vzz_1e21_V_per_m2": -27.6, "asymmetry": 0.0}, "C": {"Vzz_1e21_V_per_m2": 0.15, "asymmetry": 0.0}, "O": {"Vzz_1e21_V_per_m2": -1.9, "asymmetry": 0.0, "isotope": "17O", "quadrupole_coupling_size_MHz": 1.18, "highest_NQR_line_MHz": 0.354}}}, "structure": {"cell": {"a": 3.2, "c": 13.319}, "sites": [["Ti", "2d", "1/3", "2/3", 0.0826], ["Ti", "2d", "1/3", "2/3", 0.4253], ["Sn", "2d", "1/3", "2/3", 0.7449], ["C", "1a", 0, 0, 0], ["O", "1b", 0, 0, 0.5]], "relaxed_in": "r²SCAN", "starting_structure": "a calculated one from the Open Quantum Materials Database"}, "ground_state": {"method": "r²SCAN", "program": "dft", "energy_above_hull_meV_per_atom": 100, "magnetic_order": "none"}, "notes_on_the_results": {"notes": ["At Sn, C and O, a coarser mesh of k-points may change the gradient by up to a quarter, or by 0.04 × 10²¹ V/m² where it is small."]}, "run_times": {"this_property": ["r²SCAN single point with electric field gradients, 2 runs (8 atoms): 20 s (2,000 k-points) and 34 s (4,375 k-points) on 16 vCPUs (Intel Xeon)."]}}